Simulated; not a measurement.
{"formula": "LaIrGe3", "space_group": "I4mm", "property": "relaxed structure and formation energy", "method": {"name": "r²SCAN", "program": "dft", "known_error": "On alloys and other crystals with few anions or none in our tests, it missed measured formation enthalpies by 0.05 eV per atom and volumes by 1.5% on average."}, "notes": ["A learned potential took the relaxation's first steps, and DFT finished it. No distortion of lower symmetry was looked for, except any that an order of spins or orbitals brings, so the crystal may be unstable against one.", "The values with spin–orbit coupling rest on a further run, with no atom moved. All the others leave it out.", "The hull is built from a list of measured and predicted phases of these elements, in the same method. Most of those were relaxed by a learned potential and then loosely by DFT, which in a few left the potential's cell as it was.", "In our tests the cohesive energies of 22 transition metals missed by 0.4 eV per atom on average, and a compound carries its elements' errors in proportion.", "The states at the Fermi level are averaged over about 0.1 eV.", "A label such as Ge1 counts that element's sites, in the structure's order.", "The formation energy is relative to double hcp La, fcc Ir and diamond Ge.", "Our list of phases has no other structure of this formula, so none was compared."], "values": {"formation_energy_eV_per_atom": -0.774, "energy_above_hull_meV_per_atom": 0, "cohesive_energy_eV_per_atom": 5.31, "band_gap_eV": 0.0, "states_at_fermi_level_per_eV_per_atom": 0.28, "unenhanced_sommerfeld_coefficient_mJ_per_K2_per_mol_of_atoms": 0.66, "density_g_per_cm3": 9.12, "volume_Å3_per_atom": 19.99, "magnetic_order": "none", "formation_energy_with_spin_orbit_eV_per_atom": -0.769, "band_gap_with_spin_orbit_eV": 0.0, "states_at_fermi_level_with_spin_orbit_per_eV_per_atom": 0.27, "dimensions_of_bonding": 3, "is_polar": true, "nearest_neighbours_Å": {"Ir–Ge": 2.41, "La–Ge": 3.24}, "neighbours": {"La": "12 Ge (4 at 3.24, 4 at 3.26 and 4 at 3.47 Å) and 5 Ir (1 at 3.43 and 4 at 3.54 Å)", "Ir": "5 Ge (1 at 2.41 and 4 at 2.46 Å) and 5 La (1 at 3.43 and 4 at 3.54 Å)", "Ge1": "1 Ir at 2.41 Å, 4 Ge at 2.74 Å and 4 La at 3.24 Å", "Ge2": "2 Ir at 2.46 Å (130° apart), 2 Ge at 2.74 Å and 4 La (2 at 3.26 and 2 at 3.47 Å) [4 more Ge at 3.15 Å]"}, "lowest_mixture_of_other_formulas": [{"formula": "LaIrGe2", "space_group": "Cmcm", "share_of_atoms": 0.8, "formation_energy_eV_per_atom": -0.896, "structure_is_by_analogy": true}, {"formula": "Ge", "share_of_atoms": 0.2}], "energy_above_that_mixture_meV_per_atom": -57}, "measured": ["The measured Sommerfeld coefficient is 4 mJ/K² per mole of formula units, below 8 K, from the heat capacity, on a polycrystal (Maurya et al., arXiv:1503.00936, 2015).", "Measured: Sommerfeld coefficient 0.8 mJ/(K² mol of atoms) (below 8 K, from the heat capacity, on a polycrystal)."], "structure": {"cell": {"a": 4.451, "c": 10.093}, "sites": [["La", "2a", 0, 0, 0], ["Ir", "2a", 0, 0, 0.3397], ["Ge", "2a", 0, 0, 0.5782], ["Ge", "4b", 0, 0.5, 0.2366]], "relaxed_in": "r²SCAN", "before_relaxation": {"source": "a calculated one from the Materials Project", "space_group": "I4mm", "cell": {"a": 4.447, "c": 10.104}, "sites": [["La", "2a", 0, 0, 0], ["Ir", "2a", 0, 0, 0.3398], ["Ge", "2a", 0, 0, 0.578], ["Ge", "4b", 0, 0.5, 0.2359]]}}, "notes_on_the_results": {"notes": ["The relaxed crystal is itself among the listed phases, one from the Materials Project, and the Materials Project or the COD lists a sample in its space group.", "No lower state came from starting with parallel or opposed spins.", "Its electrons could fill whole bands, but these overlap the next by at least 1.92 eV."]}, "run_times": {"relaxation_and_ground_state": ["r²SCAN single point, 11 runs: from 6 s (5 atoms, 400 k-points, light settings) to 2.2 min (10 atoms, 216 k-points, spin-polarised, light settings) on 4 vCPUs, summing to 5.2 min.", "r²SCAN single point (10 atoms, 256 k-points, spin-polarised, light settings): 32 s on 16 vCPUs (AMD EPYC).", "r²SCAN relaxation (5 atoms, 400 k-points, 5 steps): 30 s on 4 vCPUs (AMD EPYC).", "r²SCAN single point with band energies (5 atoms, 512 k-points, bands at 199 k-points): 21 s on 4 vCPUs (AMD EPYC).", "r²SCAN single point with density of states (5 atoms, 243 k-points, 1,944-point k-mesh for the density of states): 12 s on 4 vCPUs (AMD EPYC).", "r²SCAN+SOC single point with density of states (5 atoms, 243 k-points, 1,944-point k-mesh for the density of states): 35 s on 16 vCPUs (Intel Xeon).", "Together these used 43 vCPU-minutes."]}}